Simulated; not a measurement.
{"formula": "K4Fe2O5", "space_group": "P2_1/c", "property": "electronic permittivity and Born charges", "method": {"name": "HSE06 perturbation theory, with the ions held, on the structure from r²SCAN+U (U = 2.5 eV on Fe), in its magnetic order", "program": "dft", "known_error": "In our tests of HSE06 on 15 magnetic insulators, beside four in which it gave no value or didn't finish, the electronic permittivity was typically 6% from the measured one, and no crystal's mean error was much over 10%, except in two compounds of Eu, whose values were 20 and 51% too high."}, "notes": ["The indices and the reflectance, at normal incidence, hold well below the gap and above the vibrations, and the polarisability is by Clausius and Mossotti's relation. A single permittivity is a mean over directions, and the single index and the reflectance follow from the mean electronic permittivity. The principal indices are listed lowest first, and the birefringence is their spread.", "Tensors have x along a and y in the plane of a and b, and a Born tensor is that of the atom at its site's listed position, with a row for each direction of the field. An element's sites are numbered in the structure's order.", "The structure's stability wasn't tested in HSE06.", "The remaining notes are on the crystal's structure and ground state.", "In our tests on oxides, the gap in r²SCAN with a U missed measured ones by 0.5 eV on average, and was about as often too wide as too narrow.", "r²SCAN+U can choose the wrong magnetic order, or give one to a crystal that really has none."], "caution": "The crystal's structure or ground state is in some doubt; see the notes after the results.", "values": {"electronic_permittivity": 3.18, "refractive_index": 1.78, "principal_refractive_indices": [1.755, 1.775, 1.82], "birefringence": 0.066, "reflectance_below_the_gap": 0.079, "electronic_polarisability_Å3_per_formula_unit": 18.5, "electronic_permittivity_tensor": [[3.08, 0, -0.02], [0, 3.31, 0], [-0.02, 0, 3.15]], "born_charges_e": [{"site": "K1", "mean": 1.16, "tensor": [[1.11, 0.01, 0.07], [-0.04, 1.23, 0.12], [0.02, 0.09, 1.14]]}, {"site": "K2", "mean": 1.17, "tensor": [[1.32, -0.14, -0.04], [-0.03, 1.0, 0.13], [-0.01, 0.04, 1.18]]}, {"site": "Fe", "mean": 2.71, "tensor": [[2.42, 0.25, -0.05], [-0.14, 3.09, 0.04], [-0.03, -0.13, 2.63]]}, {"site": "O1", "mean": -2.05, "tensor": [[-1.77, 0.39, 0.95], [0.33, -1.56, -0.65], [1.06, -0.77, -2.83]]}, {"site": "O2", "mean": -2.04, "tensor": [[-1.36, 0.23, -0.08], [0.39, -2.82, 0.98], [-0.2, 1.06, -1.93]]}, {"site": "O3", "mean": -1.98, "tensor": [[-2.6, -0.43, -0.38], [-0.44, -1.73, -0.22], [-0.31, -0.12, -1.61]]}]}, "structure": {"cell": {"a": 6.401, "b": 5.923, "c": 9.972, "beta": 103.51}, "sites": [["K", "4e", 0.2332, 0.1213, 0.4836], ["K", "4e", 0.4043, 0.5913, 0.6629], ["Fe", "4e", 0.0932, 0.6135, 0.3449], ["O", "2a", 0, 0, 0], ["O", "4e", 0.0996, 0.1455, 0.7301], ["O", "4e", 0.3633, 0.7341, 0.403]], "relaxed_in": "r²SCAN+U (U = 2.5 eV on Fe)", "starting_structure": "a calculated one from the Materials Project"}, "ground_state": {"method": "r²SCAN+U", "program": "dft", "energy_above_hull_meV_per_atom": 0, "magnetic_order": "antiferromagnetic"}, "notes_on_the_results": {"notes": ["The remaining notes are on the crystal's structure and ground state.", "Learned potentials relaxed some other structures of this formula and put them higher, and DFT didn't calculate them, so one may still be lower."]}, "run_times": {"this_property": ["HSE06 single point (22 atoms, 8 k-points, spin-polarised): 27 s on 16 vCPUs (AMD EPYC).", "HSE06 DFPT permittivity and Born charges with their ground state (22 atoms, 8 k-points, further k-points of its own for the field's response, spin-polarised): 4.9 min on 32 vCPUs (Intel Xeon).", "Together these used 2.7 vCPU-hours."]}}